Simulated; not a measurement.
{"formula": "Al2GeO5", "space_group": "Cmcm", "property": "elastic stiffness", "method": {"name": "r²SCAN, from the stresses under strains of about 1% with the atoms relaxed, at 0 K", "program": "dft", "known_error": "In our tests of r²SCAN on semiconductors and insulators without moments, the bulk modulus was typically 6% from the measured one (167 crystals), and the shear modulus 4%, mostly too high (57)."}, "notes": ["The constants are the independent ones, in Voigt's notation, with x along a and y in the plane of a and b.", "The first three moduli are a polycrystal's, as Hill's means of Reuss's and Voigt's bounds, and they give the sound speeds and the Debye temperature. The hydrostatic bulk modulus is a single crystal's, in the limit of zero pressure. The minimum conductivity is Cahill's estimate of what vibrations alone would carry in the same solid fully disordered, at high temperature, and isn't the crystal's.", "An elastically stable crystal can still have unstable vibrations.", "The remaining notes are on the crystal's structure and ground state.", "The gap in r²SCAN is typically 20 to 30% too narrow, by our tests."], "caution": "The crystal's structure or ground state is in some doubt; see the notes after the results.", "values": {"bulk_modulus_GPa": 217, "shear_modulus_GPa": 108, "young_modulus_GPa": 279, "poisson_ratio": 0.29, "elastically_stable": true, "elastic_constants_GPa": {"C11": 357, "C12": 144, "C13": 193, "C22": 378, "C23": 89.1, "C33": 379, "C44": 83.1, "C55": 159, "C66": 92.3}, "density_g_per_cm3": 4.35, "hydrostatic_bulk_modulus_GPa": 217, "bulk_modulus_bounds_GPa": [217, 218], "shear_modulus_bounds_GPa": [104, 113], "universal_anisotropy_index": 0.45, "bulk_over_shear_modulus": 2.01, "young_moduli_along_x_y_z_GPa": [232, 320, 275], "linear_compressibilities_along_x_y_z_per_TPa": [1.21, 1.81, 1.6], "longitudinal_sound_speed_km_per_s": 9.12, "transverse_sound_speed_km_per_s": 4.99, "mean_sound_speed_km_per_s": 5.56, "debye_temperature_K": 772, "minimum_lattice_thermal_conductivity_W_per_m_K": 2.3}, "structure": {"cell": {"a": 3.58, "b": 9.339, "c": 9.429}, "sites": [["Al", "8f", 0, 0.1371, 0.0617], ["Ge", "4c", 0, 0.8165, 0.25], ["O", "4c", 0, 0.2464, 0.25], ["O", "8f", 0, 0.0497, 0.6145], ["O", "8f", 0, 0.3121, 0.5782]], "relaxed_in": "r²SCAN", "starting_structure": "a calculated one from the Alexandria database"}, "ground_state": {"method": "r²SCAN", "program": "dft", "energy_above_hull_meV_per_atom": 58, "magnetic_order": "none"}, "notes_on_the_results": {"notes": ["The remaining notes are on the crystal's structure and ground state.", "The crystal lies 58 meV per atom above another structure of this formula, one built by analogy with a form of Al₂SiO₅, in space group P-1."]}, "run_times": {"this_property": ["r²SCAN relaxation in a fixed cell for the elastic constants, 6 runs (16 atoms, 108 k-points, 5 steps): 10 to 13 s each on 16 vCPUs (AMD EPYC), summing to 73 s."]}}